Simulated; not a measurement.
{"step": "Cu(hfac)(vtms)* → Cu(hfac)* + vtms*", "abbreviations": {"vtms": "vinyltrimethylsilane, SiC5H12", "hfac": "hexafluoroacetylacetonate, C5HO2F6"}, "face": "θ-CuAl₂(101)", "about": "Part of a network of reactions for the thermal atomic layer deposition of CuAl2 on itself. The slab was cut from the crystal at rev-vdW-DF2's lattice (a = 6.044, c = 4.870 Å), and is 6.3 Å thick, with its lowest 42% of atoms held and Al and Cu outermost. In rev-vdW-DF2 its surface energy is 20% above that of the lowest face that was tried, (001), at chemical potentials midway between those of the film's equilibria with its two neighbouring solids. In rev-vdW-DF2's tests of this slab with Cl, CO and an adatom, a finer k-mesh than the energies' moved an energy of adsorption by up to 0.03 eV (2.5%), a wider cell (where the site was the same) by 0.01 eV (1.1%), and more held layers by 0.11 eV (10.4%), where the percentages are of those energies' mean size. By rev-vdW-DF2's static energies this ending would take up more Al even at the film's Al-poor limit, so a lone fragment here binds to a face that would probably be partly covered. The film is taken to be this form of the crystal, though it may grow in another, or be amorphous.", "method": "Plane-wave PAW DFT in our DFT code. rev-vdW-DF2 made the structures and vibrations, from starts that learned potentials proposed, and r²SCAN+rVV10, optB88-vdW and RPBE are single points on those structures. optB88-vdW is close kin to rev-vdW-DF2, so their agreement shows little, and RPBE has no dispersion, so it binds large fragments too weakly. A star marks what is adsorbed. Each fragment is alone in its cell on a clean face, where a film that grows is crowded and rough. Energies are electronic, with no zero-point energy unless they say so. The slab is Al64Cu32, with its lowest 40 atoms held, in a cell of 1.88 nm² by 25 Å, with a dipole correction. Its k-mesh is 2×2 shifted for structures and 2×2 shifted for energies, which are extrapolated from a Gaussian smearing of 0.2 eV. Each energy had a search for lower electronic states. rev-vdW-DF2's also tested for a magnet, and the other methods have spin only where it found one. Wavenumbers are with the slab held still, so by the reduced mass the stretch of a bond to one of its atoms is too low, by up to about half where that atom is much the lighter. Reactants and products are each at their lowest found, and apart, from runs that aren't among those timed here. For a metal complex that any cycle doses, a whole silane, H2, O2, O3 and N2O, that is only among the forms in which it lands from the gas. Free molecules and solids were relaxed in rev-vdW-DF2 too, in cells and meshes of their own, and each method has one cutoff for them and the slab. Atoms count as bonded within 1.22 times the sum of their covalent radii plus 0.1 Å, and hollows of different stacking aren't told apart.", "search": "The learned potential PET-MAD began 32 scans, and refined the lowest, which it also tried at 24 other places. Another learned potential climbed from 32 copies of the lowest tops. DFT tried 3 of the lowest paths, and a lower one may exist. Moves between sites and conformers are taken to be faster than the step. One calculator jumped between all these structures, which is the likely cause of any warning on its trajectory's energy.", "known_errors": ["Against 15 barriers of small molecules on Ru, Rh, Ir and NiAl, derived from measurements (three are those of functionals that match molecular beams, one of them RPBE), the mean absolute error was 0.41 eV (46% of the mean size) in rev-vdW-DF2, 0.50 (55%) in r²SCAN+rVV10, 0.35 (39%) in optB88-vdW and 0.16 (18%) in RPBE. On average rev-vdW-DF2 put the 7 from the gas 0.56 eV (77%) too low, the 5 splittings on the surface 0.29 eV (31%) too low and the 3 recombinations 0.28 eV (22%) too high. In rev-vdW-DF2, 29 differences between them of over 0.2 eV (0.87 on average) were 58% off, and 86% had the right sign. So rev-vdW-DF2 missed our pass mark (0.2 eV and 25%, with differences under 50% off and 85% right in sign). RPBE met it. Trends between faces are barely tested. No measured case had a halogen, a precursor or a large ligand, or was on Mo or a silicide.", "In all 26 whole reactions that were checked against tabulated enthalpies (of metal halides, carbonyls and RuO₄), all four methods put the way from the gaseous precursor to the film too far uphill, by a mean 1.6 to 1.9 eV a molecule (47% to 57% of the mean size). Their spread doesn't show this error, and how it's shared among the steps is unknown.", "A random 162 steps were searched again on PET-MAD alone, about three times as hard and from another seed. In rev-vdW-DF2 its top was over 0.1 eV lower (about 14% of a typical barrier) in 24, and that much higher in 11. Only 10 of the lower ones were converged saddles that lead to the products, and those were at most 0.5 eV lower.", "As a test of the program alone, VASP made r²SCAN+rVV10 single points on the same structures for 1099 steps of smaller fragments without spin. Its barriers differed from our DFT code's by a mean 0.004 eV (0.6% of their mean size), and by at most 0.03."], "outcome": "The top is a saddle that was converged on DFT's forces, with a negative curvature along its mode. DFT relaxations from its two sides gave the structures before and after it. Those could stop at 0.05 eV/Å, so either may be a shelf and no true minimum.", "top_above_the_reactants_eV": {"rev-vdW-DF2": 0.24, "r²SCAN+rVV10": 0.25, "optB88-vdW": 0.25, "RPBE": 0.2, "range": "0.05 eV, 21% of their mean size (0.01 eV without RPBE)"}, "top_above_the_free_molecule_eV": {"rev-vdW-DF2": -1.91, "r²SCAN+rVV10": -2.22, "optB88-vdW": -2.23, "RPBE": -0.01, "range": "2.22 eV, 139% of their mean size (0.32 eV without RPBE)", "signs": "too near zero to tell"}, "reaction_energy_eV": {"rev-vdW-DF2": -0.89, "r²SCAN+rVV10": -1.03, "optB88-vdW": -0.76, "RPBE": -0.45, "range": "0.58 eV, 74% of their mean size (0.27 eV without RPBE)", "signs": "agree"}, "rates": {"about": "By transition-state theory, at kT/h over the highest in free energy of the top and the two sides, with no tunnelling, diffusion or count of equivalent paths. Where two fragments meet, a constant is per site, and is to be multiplied by both coverages. The adsorbate's atoms vibrate harmonically on a rigid slab, with imaginary modes and those under 50 cm⁻¹ raised to that, which understates the entropy of what is loosely bound.", "°C": [200, 300, 400], "forward": {"rev-vdW-DF2_zero_point_change_to_the_top_eV": -0.01, "rev-vdW-DF2_prefactor_over_the_top_at_300_°C_per_s": "1.0e+13", "log10_rate_constant_per_s": {"rev-vdW-DF2": [10.6, 11.0, 11.4], "r²SCAN+rVV10": [10.4, 10.9, 11.3], "optB88-vdW": [10.5, 10.9, 11.3], "RPBE": [11.0, 11.4, 11.7], "range": [0.6, 0.5, 0.4], "range_without_RPBE": [0.2, 0.1, 0.1]}}, "backward": {"rev-vdW-DF2_zero_point_change_to_the_top_eV": 0.03, "rev-vdW-DF2_prefactor_over_the_top_at_300_°C_per_s": "1.1e+14", "log10_rate_constant_per_s": {"rev-vdW-DF2": [1.6, 3.8, 5.4], "r²SCAN+rVV10": [0.0, 2.5, 4.3], "optB88-vdW": [2.9, 4.9, 6.3], "RPBE": [6.7, 8.0, 9.0], "range": [6.7, 5.5, 4.7], "range_without_RPBE": [2.9, 2.4, 2.0]}}, "from_the_gas": {"about": "Of an ideal gas that is trapped at every collision, and then either leaves or takes this step, on 15 sites a nm².", "collisions_per_site_and_s_at_10_Pa": [4200.0, 3800.0, 3500.0], "log10_chance_per_collision": {"rev-vdW-DF2": [0.0, 0.0, 0.0], "r²SCAN+rVV10": [0.0, 0.0, 0.0], "optB88-vdW": [0.0, 0.0, 0.0], "RPBE": [-5.6, -5.5, -5.4], "range": [5.6, 5.5, 5.4], "range_without_RPBE": [0.0, 0.0, 0.0]}}}, "in_rev-vdW-DF2": {"apart": {"Cu(hfac)(vtms)*": "Cu to 1 Al and 1 Cu; O to 1 Al and 1 Cu; O to 1 Al", "Cu(hfac)*": "Cu to 5 Al and 1 Cu; O to 1 Al (×2); C to 1 Cu", "vtms*": "C to 1 Al (×2)"}, "along_the_path": {"before": {"eV_against_the_top_on_the_structures_mesh": -0.24, "parting_Cu1–C2_Å": 2.06, "bonded": "Cu to 1 Al and 1 Cu; O to 1 Al and 1 Cu; O to 1 Al"}, "top": {"eV_against_the_top_on_the_structures_mesh": 0.0, "parting_Cu1–C2_Å": 2.54, "bonded": "Cu to 3 Al and 1 Cu; O to 1 Al (×2)"}, "after": {"eV_against_the_top_on_the_structures_mesh": -0.41, "parting_Cu1–C2_Å": 6.31, "bonded": "Cu to 5 Al and 1 Cu; O to 1 Al (×2)"}}, "at_the_top": {"bonds_to_the_slab_Å": {"Cu1–Cu(s)": [2.35], "Cu1–Al(s)": [2.51, 2.8, 2.83], "O20–Al(s)": [1.85], "O25–Al(s)": [1.88]}, "own_bonds_Å": {"C2–C5": 1.35, "C5–Si7": 1.88, "Si7–C8": 1.88, "Si7–C12": 1.88, "Si7–C16": 1.88, "O20–C21": 1.34, "C21–C22": 1.39, "C22–C24": 1.39, "Cu1–O25": 2.06, "C24–O25": 1.35, "C24–C26": 1.5, "C26–F27": 1.37, "C26–F28": 1.36, "C26–F29": 1.35, "C21–C30": 1.5, "C30–F31": 1.36, "C30–F32": 1.35, "C30–F33": 1.37}, "bader_charge_e": -1.81, "bader_charges_e": {"Cu1": -0.05, "C2": -0.11, "C5": -0.69, "Si7": 2.79, "C8": -0.71, "C12": -0.7, "C16": -0.71, "O20": -1.31, "C21": 0.6, "C22": 0.01, "C24": 0.56, "O25": -1.31, "C26": 1.71, "F27": -0.63, "F28": -0.63, "F29": -0.63, "C30": 1.7, "F31": -0.64, "F32": -0.63, "F33": -0.64}, "work_function_eV": {"clean": 4.58, "with_it": 4.49}, "d_band_centre_of_the_bonded_atoms_when_clean_eV": -3.3, "moment_of_the_cell_μB": 0.79, "largest_move_of_a_slab_atom_Å": 0.19, "wavenumbers_cm-1": "41i 26 32 34 35 39 41 44 56 65 72 76 85 96 97 110 142 149 151 157 160 167 179 194 198 211 212 220 246 252 264 273 328 352 367 395 454 478 491 506 548 570 571 581 599 628 638 652 662 677 682 706 745 752 778 825 829 834 839 879 922 973 1003 1007 1021 1036 1043 1092 1107 1190 1224 1237 1244 1253 1258 1288 1381 1391 1395 1400 1400 1406 1414 1417 1481 1552 2921 2923 2940 2990 2991 3008 3010 3012 3013 3016 3018 3094 3129", "structure_Å": "Cu1 0.00 0.00 0.98; C2 1.31 -0.26 3.13; H3 2.25 -0.69 2.76; H4 1.26 0.83 3.12; C5 0.37 -1.02 3.73; H6 -0.51 -0.50 4.13; Si7 0.50 -2.86 4.12; C8 2.28 -3.43 3.88; H9 2.96 -2.91 4.57; H10 2.63 -3.24 2.85; H11 2.37 -4.51 4.05; C12 -0.01 -3.05 5.92; H13 -1.04 -2.69 6.07; H14 0.64 -2.48 6.59; H15 0.02 -4.10 6.23; C16 -0.67 -3.87 3.04; H17 -1.70 -3.50 3.13; H18 -0.66 -4.93 3.34; H19 -0.38 -3.82 1.98; O20 -3.80 -1.24 1.25; C21 -3.86 -1.19 2.59; C22 -3.25 -0.19 3.35; H23 -3.50 -0.11 4.40; C24 -2.34 0.70 2.81; O25 -1.88 0.61 1.54; C26 -1.92 1.94 3.55; F27 -2.68 3.03 3.20; F28 -0.64 2.29 3.27; F29 -2.04 1.80 4.89; C30 -4.76 -2.22 3.20; F31 -4.43 -3.48 2.81; F32 -4.71 -2.19 4.56; F33 -6.06 -2.04 2.84; Al(s) -0.12 0.27 -1.81; Al(s) -0.48 -2.29 -0.63; Cu(s) 1.71 -0.96 -0.33; Al(s) 1.63 1.62 -0.04; Al(s) -3.01 0.04 0.16"}}, "notes": ["vtms* is taken as it lands from the gas, with no full bond from its Si to the slab. A form with one may be much lower, and may be the one in which it lands on another face.", "Whatever has over nine atoms other than H is in a wider cell than the rest. Each energy is taken against its own cell's clean slab."], "run_times": ["a search for a fragment's poses with the learned potential PET-MAD (129 atoms): 1,586 s on 16 vCPUs (AMD EPYC).", "a search for a step's saddles with the learned potential PET-MAD (129 atoms): 1,616 s on 16 vCPUs (Intel Xeon).", "rev-vdW-DF2 search for a saddle and its ends in our DFT code, with the learned potential PET-MAD choosing the steps, 2 runs (129 atoms): 1,915 to 2,432 s each on 16 vCPUs (AMD EPYC).", "rev-vdW-DF2 relaxation of a slab in our DFT code (96 atoms): 142 s on 16 vCPUs (Intel Xeon).", "rev-vdW-DF2 single point on a slab in our DFT code, with a search for lower electronic states, 3 runs (96 to 129 atoms): 40 to 346 s each on 16 vCPUs (AMD EPYC, Intel Xeon).", "r²SCAN+rVV10 single point on a slab in our DFT code, with a search for lower electronic states, 2 runs (96 to 129 atoms): 136 to 606 s each on 16 vCPUs (Intel Xeon).", "optB88-vdW single point on a slab in our DFT code, with a search for lower electronic states, 2 runs (96 to 129 atoms): 31 to 587 s each on 16 vCPUs (AMD EPYC, Intel Xeon).", "RPBE single point on a slab in our DFT code, with a search for lower electronic states, 2 runs (96 to 129 atoms): 27 to 186 s each on 16 vCPUs (AMD EPYC).", "searches for saddles and their ends with a learned potential, and not DFT (129 atoms): 16 s on one shared H100.", "rev-vdW-DF2 force constants of an adsorbate by finite differences in our DFT code, 6 runs (129 atoms): 1,308 to 3,083 s each on 16 vCPUs (AMD EPYC, Intel Xeon)."]}